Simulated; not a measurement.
{"formula": "LiEu2Ge3", "space_group": "Pnnm", "property": "magnetic ground state among collinear orders", "method": {"name": "r²SCAN", "program": "dft", "known_error": "On compounds whose moments are Eu's in our tests, it told rightly whether a magnet has a net moment or is an antiferromagnet in 40 of 65, gave a net moment to 25 of the 51 antiferromagnets, and gave moments to all 6 that have no magnetic order. Its competing phases and elements may have used any of our builds. Put on one zero, their energies agreed within 0.13 meV per atom in nine of ten, but about one magnetic run in fifty ended in another state."}, "notes": ["The moments are spins alone, and a site's is that within a sphere whose radius is about 0.4 of its atom's shortest bond.", "A label such as Eu1 counts that element's sites, in the structure's order.", "r²SCAN puts Eu's filled 4f levels too high, which narrows the gap of a compound of divalent Eu or closes it, and its volume can be 5% too small.", "r²SCAN can choose the wrong magnetic order in a metal."], "caution": "Some of these results are doubtful; see the notes after them.", "values": {"magnetic_order": "antiferromagnetic", "kind_of_order_is_decided_in_this_method": false, "net_moment_μB_per_formula_unit": 0.0, "site_moments_μB": {"Eu1": [6.83, -6.83], "Eu2": [6.75, -6.75]}, "list_of_orders": [{"order": "the ground state's order (spins opposed in all of the Eu2–Eu2 pairs at 3.61 Å, all of the Eu1–Eu2 pairs at 3.88 Å and none at 4.18 Å)", "energy_meV_per_magnetic_atom": -8.0}, {"order": "spins opposed in all of the Eu2–Eu2 pairs at 3.61 Å, 3/4 of the Eu1–Eu2 pairs at 3.88 Å and 1/4 at 4.18 Å", "energy_meV_per_magnetic_atom": -4.5}, {"order": "spins opposed in half of the Eu2–Eu2 pairs at 3.61 Å, 3/4 of the Eu1–Eu2 pairs at 3.88 Å and 1/4 at 4.18 Å", "energy_meV_per_magnetic_atom": -3.6}, {"order": "parallel spins", "energy_meV_per_magnetic_atom": 0}]}, "structure": {"cell": {"a": 10.889, "b": 11.54, "c": 4.478}, "sites": [["Li", "4g", 0.1396, 0.2168, 0], ["Eu", "4g", 0.1779, 0.9302, 0], ["Eu", "4g", 0.4487, 0.1487, 0], ["Ge", "4g", 0.1109, 0.4566, 0], ["Ge", "4g", 0.2454, 0.6407, 0], ["Ge", "4g", 0.4713, 0.6028, 0]], "relaxed_in": "r²SCAN", "starting_structure": "a measured one from the Crystallography Open Database"}, "ground_state": {"method": "r²SCAN", "program": "dft", "energy_above_hull_meV_per_atom": 4}, "notes_on_the_results": {"notes": ["By their coarse meshes of k-points, the list's energies can be several meV off.", "The magnetic order is undecided, since the lowest states are too close to rank with confidence. One of them has a net moment of 3.5 μB per formula unit, and the values are for another. Spins are opposed in all of the Eu2–Eu2 pairs at 3.61 Å and in all of the Eu1–Eu2 pairs at 3.88 Å. The spins form (100) layers 1.1 to 1.6 Å apart, two up and two down.", "This is the lowest state found from 52 collinear starts. The list's distances and energies, per Eu, are from rougher runs with fewer k-points, on the structure relaxed from parallel spins. With the full k-points, and relaxed only where that promised a gain, this state lies 8.2 meV per Eu below parallel spins. Relaxing this order promised next to no gain, so its structure is the one to which the parallel start relaxed. The list leaves out further states, from −3.3 up."]}}